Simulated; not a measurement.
{"formula": "Sc4Pd2Cu3", "space_group": "C2/m", "property": "relaxed structure and formation energy", "method": {"name": "r²SCAN", "program": "dft", "known_error": "On alloys and other crystals with few anions or none in our tests, it missed measured formation enthalpies by 0.05 eV per atom and volumes by 1.5% on average. Its competing phases and elements may have used any of our builds. Put on one zero, their energies agreed within 0.13 meV per atom in nine of ten, but about one magnetic run in fifty ended in another state."}, "notes": ["A learned potential took the relaxation's first steps, and DFT finished it. No distortion of lower symmetry was looked for, except any that an order of spins or orbitals brings, so the crystal may be unstable against one.", "The hull is built from a list of measured and predicted phases of these elements, in the same method. Most of those were relaxed by a learned potential and then loosely by DFT, which in a few left the potential's cell as it was.", "In our tests the cohesive energies of 22 transition metals missed by 0.4 eV per atom on average, and a compound carries its elements' errors in proportion.", "The states at the Fermi level are averaged over about 0.1 eV.", "A label such as Sc1 counts that element's sites, in the structure's order.", "The formation energy is relative to hcp Sc (ferromagnetic in r²SCAN, unlike the real metal; the moments lower that metal by about 40 meV per Sc atom), fcc Pd (ferromagnetic in r²SCAN, unlike the real metal; the moments lower that metal by about 10 meV per Pd atom) and fcc Cu.", "Our list of phases has no other structure of this formula, so none was compared."], "structure": {"cell": {"a": 8.505, "b": 4.344, "c": 8.306, "beta": 99.61}, "sites": [["Sc", "4i", 0.0542, 0, 0.3366], ["Sc", "4i", 0.348, 0, 0.1087], ["Pd", "4i", 0.2773, 0, 0.7561], ["Cu", "2a", 0, 0, 0], ["Cu", "4i", 0.3576, 0, 0.4535]], "relaxed_in": "r²SCAN", "before_relaxation": {"source": "a calculated one from the Alexandria database", "space_group": "C2/m", "cell": {"a": 8.457, "b": 4.371, "c": 8.479, "beta": 98.9}, "sites": [["Sc", "4i", 0.0458, 0, 0.3346], ["Sc", "4i", 0.3466, 0, 0.1098], ["Pd", "4i", 0.2888, 0, 0.7655], ["Cu", "2a", 0, 0, 0], ["Cu", "4i", 0.3526, 0, 0.457]]}}, "values": {"formation_energy_eV_per_atom": -0.459, "energy_above_hull_meV_per_atom": 86, "cohesive_energy_eV_per_atom": 4.46, "band_gap_eV": 0.0, "states_at_fermi_level_per_eV_per_atom": 0.55, "unenhanced_sommerfeld_coefficient_mJ_per_K2_per_mol_of_atoms": 1.3, "density_g_per_cm3": 6.4, "volume_Å3_per_atom": 16.81, "magnetic_order": "none", "dimensions_of_bonding": 3, "is_polar": false, "nearest_neighbours_Å": {"Cu–Cu": 2.42, "Sc–Cu": 2.6, "Pd–Cu": 2.71, "Sc–Pd": 2.74}, "neighbours": {"Sc1": "6 Cu at 2.60 to 3.00 Å, 3 Pd (2 at 2.78 and 1 at 2.80 Å) and 4 Sc (1 at 3.01, 2 at 3.20 and 1 at 3.38 Å)", "Sc2": "4 Pd (2 at 2.74, 1 at 2.89 and 1 at 3.20 Å), 4 Cu (2 at 2.76, 1 at 2.85 and 1 at 2.95 Å) and 6 Sc at 3.12 to 3.39 Å", "Pd": "6 Cu (3 at 2.71 to 2.90 and 3 at 3.34 to 3.36 Å) and 7 Sc at 2.74 to 3.20 Å", "Cu1": "8 Sc (6 at 2.76 and 2 at 2.95 Å) and 6 Pd (4 at 3.34 and 2 at 3.36 Å)", "Cu2": "3 Cu (1 at 2.42 and 2 at 3.02 Å), 6 Sc at 2.60 to 3.00 Å and 3 Pd (1 at 2.71 and 2 at 2.90 Å) [cuboctahedron]"}, "lowest_mixture_of_other_formulas": [{"formula": "Sc4Pd3Cu", "space_group": "P4/mmm", "share_of_atoms": 0.571, "formation_energy_eV_per_atom": -0.749, "structure_is_from": "Alexandria"}, {"formula": "ScCu2", "space_group": "I4/mmm", "share_of_atoms": 0.333, "formation_energy_eV_per_atom": -0.245, "structure_is_from": "the Materials Project"}, {"formula": "Sc6PdCu5", "space_group": "Cmmm", "share_of_atoms": 0.095, "formation_energy_eV_per_atom": -0.378, "structure_is_from": "Alexandria"}], "energy_above_that_mixture_meV_per_atom": 86}, "notes_on_the_results": {"notes": ["No lower state came from starting with parallel or opposed spins."]}, "run_times": {"relaxation_and_ground_state": ["The learned potential PET-MAD, first guess at the structure, which DFT may not use (9 atoms): 13 s on 4 vCPUs (Intel Xeon).", "r²SCAN single point, 4 runs (9 atoms): from 17 s (72 k-points, spin-polarised) to 29 s (256 k-points, light settings) on 4 vCPUs (Intel Xeon), summing to 85 s.", "r²SCAN single point, 9 runs: from 6 s (9 atoms, 240 k-points, spin-polarised, light settings) to 21 s (18 atoms, 128 k-points, spin-polarised, light settings) on 16 vCPUs, summing to 1.9 min.", "r²SCAN relaxation, 2 runs (9 atoms): 14 s (288 k-points, 6 steps) and 15 s (576 k-points, 4 steps) on 16 vCPUs (AMD EPYC).", "r²SCAN single point with band energies (9 atoms, 300 k-points, bands at 390 k-points): 14 s on 16 vCPUs (AMD EPYC).", "Together these used 48 vCPU-minutes."]}}